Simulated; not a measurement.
{"formula": "SnS2", "space_group": "P-3m1", "property": "the electronic and static permittivities, Born charges and optical vibrations at Γ", "method": {"name": "the dielectric response, starting from the crystal as relaxed in LDA", "program": "our DFT code", "run_in": "LDA", "as_run": ["Our DFT code calculated the response to a field and the vibrations at Γ by perturbation theory in LDA, for the relaxed crystal. The k-mesh may be coarse for the vibrations. It wasn't refined further, since a small error in their forces would change the static permittivity by under 4%."], "by_quantity": ["birefringence: LDA, of the electrons alone, at long wavelengths; in size", "refractive index: LDA, of the electrons alone, at long wavelengths"], "in_general": "Perturbation theory gives the electronic permittivity and, except in most magnets, the Born charges. Where it can't take the ground state's functional, another stands in. Harmonic vibrations give the ions' part. Against measurements, r²SCAN's electronic permittivity was typically 5% off (HSE06's 2%), at worst 31% high or 66% low, and the top frequency 3%. Across 120 crystals, r²SCAN's static permittivity was typically 4% off below 20, and 21% above. Our DFT code gives the electrons' response and force constants. A repeat uses VASP. Our own scripts take slopes where runs give only forces or Berry phases, impose symmetry and sum rules, find the modes, and apply Gonze and Lee's formulas."}, "notes": ["Our DFT code calculated the response to a field and the vibrations at Γ by perturbation theory in LDA, for the relaxed crystal. The k-mesh may be coarse for the vibrations. It wasn't refined further, since a small error in their forces would change the static permittivity by under 4%."], "values": {"electronic_permittivity": 8.92, "static_permittivity": 16.1, "refractive_index": 2.987, "birefringence": 0.262, "lowest_optical_vibration_at_Γ_in_cm⁻¹": 206, "highest_vibration_at_Γ_without_the_longitudinal_shift_in_cm⁻¹": 336, "highest_vibration_at_Γ_with_the_longitudinal_shift_in_cm⁻¹": 351}, "structure": {"cell": {"a": 3.632, "c": 5.699}, "sites": [["Sn", "1a", 0, 0, 0], ["S", "2d", "1/3", "2/3", 0.2574]], "relaxed_in": "LDA", "starting_structure": "a measured one from the Crystallography Open Database"}, "notes_on_the_results": {"notes": ["Electronic permittivity ε∞, with the ions held: 9.43 in the plane of a and b and 7.89 along c, with a mean of 8.92. Well below the gap and above the vibrations, the mean gives a refractive index of 2.987, and the birefringence is 0.262, with the lower index for a field along c.", "Born charges in e, as means over directions: Sn +3.99 (principal values +2.08, +4.94 and +4.94), S −1.99 (principal values −2.47, −2.47 and −1.04).", "Static permittivity, with the ions free and the cell held: 19.9 in the plane of a and b and 8.59 along c, with a mean of 16.1. Of the 7.18 that the ions add to the mean, 6.94 comes from the vibration at 206 cm⁻¹ (kinetic energy 65% S and 35% Sn). The polar vibrations' mean frequency, weighted by what each adds and taken over inverse squares, is 208 cm⁻¹.", "Optical vibrations at Γ, without the longitudinal shift, in cm⁻¹: 206* (×2), 213 (×2), 308, 336*. Those marked * are infrared-active. The lowest one's kinetic energy is 65% S and 35% Sn, and the highest one's 65% S and 35% Sn. With the field that a long polar wave brings, the highest frequency in any direction is 351 cm⁻¹."]}, "run_times": {"this_calculation": ["Our DFT code, LDA DFPT Γ-point phonons, permittivity and Born charges with their ground state (3 atoms, 288 k-points, 1,920-point non-uniform k-mesh for the field's response in a reduced basis): 88 s on 4 vCPUs (Intel Xeon)."]}}